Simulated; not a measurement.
{"formula": "GeSi", "space_group": "F-43m", "property": "a dopant's or impurity's charge states, levels and formation energy", "of": {"defect": "Ag on Si's site"}, "series": ["Guests on Si's site in GeSi (F-43m)", "Ag on Si's site in different crystals"], "results": {"r²SCAN": {"method": {"name": "r²SCAN supercell at one k-point, searched from several starting structures in PBEsol, corrected for its size, and set against HSE06's band edges, with the energies of the states that are stable or nearly so from a larger supercell of 128 atoms at four k-points", "program": "VASP 6.6.1 for the supercells and the alignment of the band edges, and our DFT code for the host's permittivities, gap in HSE06 and competing phases, with our own scripts for the search, the relaxations and the size correction", "known_error": "As it's run here, against 33 measured levels of 4d and 5d metals on a site (21 in Si or Ge), this method was 0.18 eV off on average, or 14% of the gap (35% at worst), and mostly too high, where guessing mid-gap is 26% off. Any that it didn't find in the gap (5) count as at its edge. That passed our mark. The tests of the method as it's run here weren't blind: the calculation, and our rules for which values count, were refined after results on those cases had been seen, though nothing was fitted to them. Formation energies were checked only for 8 interstitial 3d metals in Si, and were 0.43 eV (16%) from measured ones on average, and mostly too low.", "formation_energies": "They are VASP's, all raised by 0.02 eV, which is our DFT code's difference from it on single points at a charge of 0, each with its own elements. That is because VASP's PAW files here are lighter."}, "values": {"host_band_gap_in_HSE06_eV": 1.09, "stable_charges": [1, 0, -1, -2], "transition_levels": [{"charges": "+1/0", "above_valence_band_eV": null, "below_conduction_band_eV": null}, {"charges": "0/-1", "above_valence_band_eV": 0.66, "below_conduction_band_eV": 0.43}, {"charges": "-1/-2", "above_valence_band_eV": 1.02, "below_conduction_band_eV": 0.07}], "formation_energy_with_fermi_level_at_valence_band_top_eV": {"+1": null, "0": 2.32, "-1": 2.98, "-2": 4.0, "-3": 5.7}, "formation_energy_with_fermi_level_in_mid_gap_eV": 2.32, "growth_for_these_energies": {"favours_the_defect": "most", "chemical_potentials_from_elements_at_0_K_eV": {"Ag": 0.0, "Si": 0.0}, "in_equilibrium_with": ["the phases into which the crystal would decompose, in its place", "elemental Ag", "elemental Si"]}, "unpaired_electrons": {"+1": 0, "0": 1, "-1": 0, "-2": 1}, "capture_of_a_carrier": {"check_of_the_relaxation_energy": {"method": "r²SCAN in VASP, on its own structures, corrected for each cell's size", "in_the_first_supercell_at_one_k_point_eV": 0.1, "in_128_atoms_with_four_k_points_eV": 0.07, "note": "With those four the defect's level is a partly filled band, which can hide a real Jahn–Teller distortion, so that cell's value may itself be too low."}, "charge_before": -1, "captures": "hole", "zero_phonon_line_eV": 0.66, "relaxation_energy_eV": 0.1, "mean_phonon_energy_meV": 30, "huang_rhys_factor": 3.4, "classical_barrier_to_nonradiative_capture_eV": 0.76, "emission_peak_if_radiative_eV": 0.56, "emission_width_at_300_K_eV": 0.18}}, "bader_charges": {"method": "Bader's partition of r²SCAN's density in our DFT code, on VASP's structures and spins, in units of e. They are usually much smaller than formal charges.", "by_the_cell's_charge": {"+1": {"guest": -0.18, "atom_that_it_replaces": 0.35, "nearest_neighbours": [{"element": "Ge", "count": 4, "mean_charge": -0.26, "in_the_perfect_crystal": -0.35}]}, "0": {"guest": -0.23, "atom_that_it_replaces": 0.35, "nearest_neighbours": [{"element": "Ge", "count": 4, "mean_charge": -0.25, "in_the_perfect_crystal": -0.35}]}, "−1": {"guest": -0.28, "atom_that_it_replaces": 0.35, "nearest_neighbours": [{"element": "Ge", "count": 4, "mean_charge": -0.24, "in_the_perfect_crystal": -0.35}]}, "−2": {"guest": -0.31, "atom_that_it_replaces": 0.35, "nearest_neighbours": [{"element": "Ge", "count": 4, "mean_charge": -0.24, "in_the_perfect_crystal": -0.35}]}}}, "second_code": {"method": "Our DFT code repeated the stable states in r²SCAN as single points on VASP's structures and spins, with its own PAW files and its own energies of the elements. It then searched each for a lower electronic state, with the spin free and the atoms held. The structures, the band edges, any change in a larger supercell and any hydrogen-like estimate are taken from the first calculation, so those aren't checked.", "levels_above_valence_band": {"(0/−1)": {"VASP_eV": 0.66, "dft_eV": 0.66, "difference_as_percent_of_the_gap": 0.1}, "(−1/−2)": {"VASP_eV": 1.02, "dft_eV": 1.01, "difference_as_percent_of_the_gap": -0.5}}, "formation_energy_from_the_elements_in_mid_gap": {"VASP_eV": 2.3, "dft_eV": 2.32, "difference_as_percent": 1.0}, "search_by_charge": {"+1": "It found no state more than 0.05 eV lower.", "0": "It found no state more than 0.05 eV lower.", "−1": "It found no state more than 0.05 eV lower.", "−2": "It found no state more than 0.05 eV lower."}}}, "HSE06": {"method": {"name": "HSE06 supercell at one k-point, with the atoms relaxed from where r²SCAN left them after a search in PBEsol, and corrected for its size, with r²SCAN's changes of energy in a larger supercell of 128 atoms at four k-points", "program": "Our DFT code, after the semilocal runs in VASP 6.6.1, with our own scripts for the search, the relaxations and the size correction", "known_error": "As it's run here, against 33 measured levels of 4d and 5d metals on a site (21 in Si or Ge), this method was 0.12 eV off on average, or 10% of the gap (32% at worst), and mostly too high, where guessing mid-gap is 26% off. Any that it didn't find in the gap (6) count as at its edge. That passed our mark. The tests of the method as it's run here weren't blind: the calculation, and our rules for which values count, were refined after results on those cases had been seen, though nothing was fitted to them."}, "values": {"host_band_gap_eV": 1.09, "stable_charges": [1, 0, -1, -2], "transition_levels": [{"charges": "+1/0", "above_valence_band_eV": 0.24, "below_conduction_band_eV": 0.85}, {"charges": "0/-1", "above_valence_band_eV": 0.61, "below_conduction_band_eV": 0.48}, {"charges": "-1/-2", "above_valence_band_eV": 0.95, "below_conduction_band_eV": 0.14}], "capture_of_a_carrier": {"check_of_the_relaxation_energy": {"method": "r²SCAN in VASP, on its own structures, corrected for each cell's size", "in_the_first_supercell_at_one_k_point_eV": 0.1, "in_128_atoms_with_four_k_points_eV": 0.07, "note": "With those four the defect's level is a partly filled band, which can hide a real Jahn–Teller distortion, so that cell's value may itself be too low."}, "charge_before": -1, "captures": "hole", "zero_phonon_line_eV": 0.61, "relaxation_energy_eV": 0.13, "mean_phonon_energy_meV": 31, "huang_rhys_factor": 4.1, "classical_barrier_to_nonradiative_capture_eV": 0.46, "emission_peak_if_radiative_eV": 0.48, "emission_width_at_300_K_eV": 0.2}}, "second_code": {"method": "For a random sample, VASP repeated this study in HSE06 with its own PAW files, from the same structures of r²SCAN's, which it relaxed. It shares the host's gap, the step from the supercell's k-point to the valence-band top, the permittivity and r²SCAN's changes in a larger supercell. It tried only the spins that r²SCAN had, and made no search for a lower state.", "levels_above_valence_band": {"(+1/0)": {"dft_eV": 0.24, "VASP_eV": 0.26, "difference_as_percent_of_the_gap": 1.8}, "(0/−1)": {"dft_eV": 0.61, "VASP_eV": 0.63, "difference_as_percent_of_the_gap": 1.6}, "(−1/−2)": {"dft_eV": 0.95, "VASP_eV": 0.96, "difference_as_percent_of_the_gap": 0.5}}, "formation_energy_from_the_elements_in_mid_gap": {"dft_eV": 2.57, "VASP_eV": 2.56, "difference_as_percent": -0.6}}}, "DD-RSH-CAM": {"method": {"name": "DD-RSH-CAM supercell at one k-point, with the atoms relaxed from where r²SCAN left them after a search in PBEsol, and corrected for its size, with r²SCAN's changes of energy in a larger supercell of 128 atoms at four k-points", "program": "Our DFT code, after the semilocal runs in VASP 6.6.1, with our own scripts for the search, the relaxations and the size correction", "known_error": "As it's run here, against 31 measured levels of 4d and 5d metals on a site (21 in Si or Ge), this method was 0.17 eV off on average, or 13% of the gap (32% at worst), and mostly too high, where guessing mid-gap is 25% off. Any that it didn't find in the gap (6) count as at its edge. That passed our mark. It gave no value for 2 more. The tests of the method as it's run here weren't blind: the calculation, and our rules for which values count, were refined after results on those cases had been seen, though nothing was fitted to them."}, "values": {"host_band_gap_eV": 1.01, "stable_charges": [1, 0, -1, -2], "transition_levels": [{"charges": "+1/0", "above_valence_band_eV": 0.27, "below_conduction_band_eV": 0.74}, {"charges": "0/-1", "above_valence_band_eV": 0.63, "below_conduction_band_eV": 0.38}, {"charges": "-1/-2", "above_valence_band_eV": 0.97, "below_conduction_band_eV": 0.04}], "capture_of_a_carrier": {"check_of_the_relaxation_energy": {"method": "r²SCAN in VASP, on its own structures, corrected for each cell's size", "in_the_first_supercell_at_one_k_point_eV": 0.1, "in_128_atoms_with_four_k_points_eV": 0.07, "note": "With those four the defect's level is a partly filled band, which can hide a real Jahn–Teller distortion, so that cell's value may itself be too low."}, "charge_before": -1, "captures": "hole", "zero_phonon_line_eV": 0.63, "relaxation_energy_eV": 0.12, "mean_phonon_energy_meV": 31, "huang_rhys_factor": 4.0, "classical_barrier_to_nonradiative_capture_eV": 0.52, "emission_peak_if_radiative_eV": 0.5, "emission_width_at_300_K_eV": 0.2}}, "second_code": {"method": "For a random sample, VASP repeated this study in DD-RSH-CAM with its own PAW files, from the same structures of r²SCAN's, which it relaxed. It shares the host's gap, the step from the supercell's k-point to the valence-band top, the permittivity and r²SCAN's changes in a larger supercell. It tried only the spins that r²SCAN had, and made no search for a lower state.", "levels_above_valence_band": {"(+1/0)": {"dft_eV": 0.27, "VASP_eV": 0.3, "difference_as_percent_of_the_gap": 3.3}, "(0/−1)": {"dft_eV": 0.63, "VASP_eV": 0.67, "difference_as_percent_of_the_gap": 4.2}, "(−1/−2)": {"dft_eV": 0.97, "VASP_eV": 0.97, "difference_as_percent_of_the_gap": 0.5}}}}}, "agreement": "The functionals r²SCAN, HSE06 and DD-RSH-CAM agree that this defect can turn positive (a donor level) or negative (an acceptor level), and that it is stable at a charge of +1, 0, −1 and −2. A level counts here however deep it is, and needn't dope the crystal. Of the levels that can be compared, (−1/−2) differs most: r²SCAN, HSE06 and DD-RSH-CAM put it 94%, 87% and 96% of the way up their gaps, and differ by 9% of the gap. Levels that aren't settled in r²SCAN are left out of this comparison, and may differ more. These results aren't independent: the hybrids start from r²SCAN's structures and spins, or from each other's, and try no other charge, and r²SCAN takes HSE06's band edges.", "formation_energy_from_the_elements_in_mid_gap": {"about": "The guest comes from its element at 0 K, and any atom that it replaces returns to its own, so no compound limits their chemical potentials. The Fermi level is in the middle of HSE06's gap, and each method has its own lowest charge there. The elements have r²SCAN's structures and magnetic orders in each method, but for weak moments and moves worth under 0.05 eV, and any change that r²SCAN found in a larger supercell is added in each. Unless it's noted otherwise, the r²SCAN and rev-vdW-DF2 values are VASP's, shifted by our DFT code's difference from it on single points in r²SCAN. The HSE06 value comes from the same code and supercells as its levels, with no dispersion forces. The rev-vdW-DF2 value comes from single points in VASP on r²SCAN's structures and spins, at each charge within 0.5 eV of the lowest in r²SCAN. HSE06's and rev-vdW-DF2's formation energies haven't been checked against measurements.", "r²SCAN": {"program": "VASP, shifted towards our DFT code", "charge": 0, "energy_eV": 2.32}, "HSE06": {"program": "our DFT code", "charge": 0, "energy_eV": 2.57, "by_charge_with_fermi_level_at_valence_band_top_eV": {"+1": 2.33, "0": 2.57, "−1": 3.18, "−2": 4.13}}, "rev-vdW-DF2": {"program": "VASP, shifted towards our DFT code", "charge": 0, "energy_eV": 2.05}, "agreement": {"on_the_sign": "they agree", "spread_eV": 0.52, "spread_as_percent_of_the_mean_size": 22}}, "explaining_quantities": {"about": "These are for the first supercell, and the charges that came out stable, except those whose energy is only an estimate. Each functional relaxes from the last one's structure, and stops once it's predicted to gain under 8 meV more (16 in r²SCAN, after its first step), so distances may be a few hundredths of an Å off its own minimum, or still the last one's. One k-point can split bonds that should be equal, by as much as 6% for a soft centre in a narrow gap, and so a splitting of that size doesn't show a real distortion. A guest's move off its site may be false too. Orbitals are Kohn–Sham ones at the supercell's one k-point, which misses the band edges, and count from that functional's own valence-band top with no correction for the cell's charge, so they aren't transition levels. The nearest atoms needn't all be bonded.", "host_band_edges_on_r²SCAN's_structure_with_the_mean_potentials_aligned": {"r²SCAN": {"valence_band_top_eV": 0.0, "conduction_band_bottom_eV": 0.78}, "HSE06": {"valence_band_top_eV": -0.21, "conduction_band_bottom_eV": 0.89}}, "host_static_permittivity_in_r²SCAN_principal_values": [13.0, 13.0, 13.0], "r²SCAN": {"moments_and_shares": "within VASP's atomic spheres", "nearest_atoms_of_the_replaced_atom_Å": {"Ge": [2.4, 2.4, 2.41, 2.4]}, "by_charge": {"+1": {"is_settled": false, "nearest_atoms_Å": {"Ge": [2.47, 2.48, 2.58, 2.58]}, "guest_off_its_site_Å": 0.08, "largest_move_of_a_host_atom_Å": 0.2, "the_cell's_moment_μB": 0, "highest_filled_orbital": {"eV": -0.34, "percent_on_the_guest": 21}, "lowest_empty_orbital": {"eV": 0.29, "percent_on_the_guest": 20}}, "0": {"nearest_atoms_Å": {"Ge": [2.44, 2.46, 2.53, 2.53]}, "guest_off_its_site_Å": 0.02, "largest_move_of_a_host_atom_Å": 0.14, "the_cell's_moment_μB": 1, "moment_on_the_guest_μB": 0.11, "highest_filled_orbital": {"eV": 0.14, "percent_on_the_guest": 20}, "lowest_empty_orbital": {"eV": 0.4, "percent_on_the_guest": 20}}, "-1": {"nearest_atoms_Å": {"Ge": [2.42, 2.42, 2.48, 2.48]}, "guest_off_its_site_Å": 0.02, "largest_move_of_a_host_atom_Å": 0.16, "the_cell's_moment_μB": 0, "highest_filled_orbital": {"eV": 0.26, "percent_on_the_guest": 21}, "lowest_empty_orbital": {"eV": 0.76, "percent_on_the_guest": 19}}, "-2": {"nearest_atoms_Å": {"Ge": [2.41, 2.41, 2.44, 2.45]}, "guest_off_its_site_Å": 0.04, "largest_move_of_a_host_atom_Å": 0.1, "the_cell's_moment_μB": 1, "moment_on_the_guest_μB": 0.12, "highest_filled_orbital": {"eV": 0.62, "percent_on_the_guest": 20}, "lowest_empty_orbital": {"eV": 1.0, "percent_on_the_guest": 21}}}}, "HSE06": {"moments_and_shares": "Hirshfeld's and Voronoi's, in our DFT code", "nearest_atoms_of_the_replaced_atom_Å": {"Ge": [2.4, 2.4, 2.41, 2.4]}, "by_charge": {"+1": {"nearest_atoms_Å": {"Ge": [2.48, 2.5, 2.62, 2.62]}, "guest_off_its_site_Å": 0.09, "largest_move_of_a_host_atom_Å": 0.21, "the_cell's_moment_μB": 0, "highest_filled_orbital": {"eV": -0.34, "percent_on_the_guest": 15}, "lowest_empty_orbital": {"eV": 0.63, "percent_on_the_guest": 16}}, "0": {"nearest_atoms_Å": {"Ge": [2.45, 2.47, 2.55, 2.55]}, "guest_off_its_site_Å": 0.02, "largest_move_of_a_host_atom_Å": 0.15, "the_cell's_moment_μB": 1, "moment_on_the_guest_μB": 0.17, "highest_filled_orbital": {"eV": 0.12, "percent_on_the_guest": 15}, "lowest_empty_orbital": {"eV": 0.74, "percent_on_the_guest": 16}}, "-1": {"nearest_atoms_Å": {"Ge": [2.42, 2.43, 2.49, 2.49]}, "guest_off_its_site_Å": 0.01, "largest_move_of_a_host_atom_Å": 0.18, "the_cell's_moment_μB": 0, "highest_filled_orbital": {"eV": 0.22, "percent_on_the_guest": 16}, "lowest_empty_orbital": {"eV": 1.07, "percent_on_the_guest": 14}}, "-2": {"no_atom_moved_in_this_functional": true, "nearest_atoms_Å": {"Ge": [2.41, 2.41, 2.44, 2.45]}, "guest_off_its_site_Å": 0.04, "largest_move_of_a_host_atom_Å": 0.1, "the_cell's_moment_μB": 1, "moment_on_the_guest_μB": 0.17, "highest_filled_orbital": {"eV": 0.56, "percent_on_the_guest": 14}, "lowest_empty_orbital": {"eV": 1.3, "percent_on_the_guest": 16}}}}, "DD-RSH-CAM": {"moments_and_shares": "Hirshfeld's and Voronoi's, in our DFT code", "nearest_atoms_of_the_replaced_atom_Å": {"Ge": [2.4, 2.4, 2.41, 2.4]}, "by_charge": {"+1": {"nearest_atoms_Å": {"Ge": [2.48, 2.5, 2.62, 2.62]}, "guest_off_its_site_Å": 0.08, "largest_move_of_a_host_atom_Å": 0.21, "the_cell's_moment_μB": 0, "highest_filled_orbital": {"eV": -0.32, "percent_on_the_guest": 15}, "lowest_empty_orbital": {"eV": 0.65, "percent_on_the_guest": 15}}, "0": {"nearest_atoms_Å": {"Ge": [2.45, 2.47, 2.55, 2.55]}, "guest_off_its_site_Å": 0.01, "largest_move_of_a_host_atom_Å": 0.16, "the_cell's_moment_μB": 1, "moment_on_the_guest_μB": 0.17, "highest_filled_orbital": {"eV": 0.16, "percent_on_the_guest": 15}, "lowest_empty_orbital": {"eV": 0.74, "percent_on_the_guest": 15}}, "-1": {"nearest_atoms_Å": {"Ge": [2.42, 2.43, 2.49, 2.49]}, "guest_off_its_site_Å": 0.02, "largest_move_of_a_host_atom_Å": 0.18, "the_cell's_moment_μB": 0, "highest_filled_orbital": {"eV": 0.25, "percent_on_the_guest": 15}, "lowest_empty_orbital": {"eV": 1.08, "percent_on_the_guest": 13}}, "-2": {"no_atom_moved_in_this_functional": true, "nearest_atoms_Å": {"Ge": [2.41, 2.41, 2.44, 2.45]}, "guest_off_its_site_Å": 0.04, "largest_move_of_a_host_atom_Å": 0.1, "the_cell's_moment_μB": 1, "moment_on_the_guest_μB": 0.16, "highest_filled_orbital": {"eV": 0.58, "percent_on_the_guest": 13}, "lowest_empty_orbital": {"eV": 1.29, "percent_on_the_guest": 14}}}}}, "structure": {"host": {"relaxed_in": "r²SCAN", "relaxed_by": "our DFT code", "cell": {"a": 5.547}, "sites": [["Ge", "4a", 0, 0, 0], ["Si", "4c", 0.25, 0.25, 0.25]], "starting_structure": "a calculated one from the Materials Project"}, "defect_in_r²SCAN": {"supercell_vectors_Å": [[-8.32, 0.0, 8.32], [0.0, 8.32, 8.32], [-8.32, 8.32, 0.0]], "the_16_nearest_atoms_from_the_guest_by_charge_Å": {"+1, not settled": [["Ge", 1.5, -1.25, 1.51], ["Ge", -1.5, -1.26, -1.51], ["Ge", -1.46, 1.52, 1.48], ["Ge", 1.48, 1.52, -1.47], ["Si", -2.75, -2.67, 0.0], ["Si", 0.0, -2.67, -2.76], ["Si", 2.78, -2.66, 0.04], ["Si", 0.05, -2.67, 2.79], ["Si", -2.77, 0.0, 2.81], ["Si", 2.81, 0.0, -2.78], ["Si", -2.78, 2.83, -0.01], ["Si", -0.01, 2.83, -2.78], ["Si", 2.8, 2.82, 0.04], ["Si", 0.04, 2.82, 2.8], ["Si", -2.83, 0.1, -2.83], ["Si", 2.84, 0.09, 2.84]], "0": [["Ge", 1.42, -1.36, 1.45], ["Ge", -1.45, -1.35, -1.46], ["Ge", 1.41, 1.52, -1.44], ["Ge", -1.44, 1.51, 1.43], ["Si", 2.75, -0.02, -2.75], ["Si", 2.76, -2.75, 0.04], ["Si", -2.75, -0.02, 2.76], ["Si", -2.76, -2.75, -0.02], ["Si", -0.02, -2.76, -2.77], ["Si", 0.04, -2.75, 2.77], ["Si", 2.78, 2.79, 0.02], ["Si", 2.78, -0.01, 2.79], ["Si", 0.02, 2.79, 2.79], ["Si", -2.79, 2.8, -0.02], ["Si", -2.8, 0.0, -2.8], ["Si", -0.03, 2.8, -2.8]], "-1": [["Ge", -1.38, -1.41, -1.39], ["Ge", 1.38, -1.4, 1.41], ["Ge", -1.36, 1.53, 1.4], ["Ge", 1.38, 1.54, -1.37], ["Si", 2.72, -0.01, -2.7], ["Si", -2.71, -0.01, 2.74], ["Si", -2.76, -0.07, -2.75], ["Si", 2.76, -0.07, 2.78], ["Si", 2.76, -2.79, 0.06], ["Si", -2.76, -2.79, -0.03], ["Si", -0.04, -2.8, -2.75], ["Si", -2.78, 2.79, 0.0], ["Si", 0.04, -2.79, 2.78], ["Si", -0.02, 2.8, -2.78], ["Si", 2.79, 2.8, 0.04], ["Si", 0.03, 2.8, 2.81]], "-2": [["Ge", -1.35, -1.42, -1.4], ["Ge", 1.4, -1.4, 1.37], ["Ge", -1.37, 1.46, 1.4], ["Ge", 1.41, 1.44, -1.39], ["Si", -2.72, 0.01, 2.75], ["Si", -2.72, -0.08, -2.77], ["Si", -2.75, 2.77, 0.01], ["Si", 2.78, -0.07, 2.74], ["Si", -2.73, -2.79, -0.06], ["Si", 0.07, -2.78, 2.75], ["Si", 2.77, 0.0, -2.76], ["Si", 0.01, 2.78, 2.78], ["Si", 0.05, 2.77, -2.79], ["Si", 2.78, -2.78, 0.03], ["Si", -0.01, -2.79, -2.78], ["Si", 2.81, 2.77, -0.02]]}}}, "notes": {"on all the methods": ["Charges from +1 to −3 were calculated, in a supercell of 54 atoms whose images lie 11.8 Å apart. There, at one mean-value k-point, away from Γ, VASP relaxed 42 defect structures with PBEsol, and then, with r²SCAN, the best at each charge that the defect held. A relaxation stops, often at its first step in the second functional, once it is predicted to gain under 4 meV more in the first or 8 meV in the second (16 after its first step), and that gain is counted. One that runs out of steps may have up to 50 meV left. The size correction (after Kumagai and Oba) uses a static permittivity of 13.0. Of the structures in PBEsol, 24 began from random distortions, at charges of +1, 0, −1 and −2. Where PBEsol left other forms near the best there, the lowest few were relaxed in r²SCAN too. That stage found no clearly lower state that is counted.", "Only the nearest neighbours are listed, so longer bonds may be left out.", "Every value leaves out spin–orbit coupling, which in r²SCAN narrows the host's gap by 0.06 eV (7%).", "The host was relaxed with its symmetry kept. On a coarser k-mesh that both codes took, VASP's gap with the supercell's PAW files differs from our DFT code's in HSE06 by +0.009 eV (+0.9%), and in DD-RSH-CAM by +0.058 eV (+5.8%). The conduction-band bottom is set by our DFT code's gap, so depths below it from VASP's cells would change by as much against VASP's own.", "DD-RSH-CAM's share of exact exchange comes from the electronic permittivity in r²SCAN, and wasn't made self-consistent. Fitted to the screening in the random-phase approximation on r²SCAN's bands, its inverse range is 1.22 Å⁻¹.", "The search can still miss a lower structure. In 91 settled defects of a random sample, twelve further random starting structures at each charge that they held lowered the least energy at some Fermi level by over 0.1 eV in 11, in r²SCAN's first supercell. The median of those falls was 0.4 eV (17% of the gap), and the largest 1.9 eV. Counting unstable charges too, 27 of 424 states fell by over 0.1 eV. This record's values include no such further random structures.", "To scale any error here, 0.1 eV is 9.1% of this crystal's gap in HSE06. The tests and other runs of ours that the methods' notes cite mostly used earlier builds of the programs."], "on r²SCAN": ["Aligned by the mean electrostatic potential, HSE06's valence-band top lies 0.21 eV below r²SCAN's, and its conduction-band bottom 0.11 eV above r²SCAN's, whose gap is 0.78 eV with the supercell's settings. Unless it is said below, a deep level stays put while those edges move, so its depth changes by that edge's shift.", "With r²SCAN, VASP also relaxed the states that are stable or nearly so in a larger supercell, of 128 atoms whose images lie 15.7 Å apart, and corrected them likewise. That changed their energies by +0.24 eV at +1, +0.23 eV at 0, +0.25 eV at −1 and +0.06 eV at −2. In that cell they and the perfect crystal were last relaxed with four k-points in place of one, which by itself changed their energies by up to 0.07 eV. The results include those changes, while the structures and the relaxation that follows a capture are the first cell's. Any other charge takes the change of the nearest one that was repeated. Counting from the valence-band top, the first cell alone gave (+1/0) at 0.30 eV; (0/−1) at 0.63 eV. Not all of that is settled. A still larger cell might move (−1/−2) and the formation energy by up to as much again, either way.", "At a charge of −2, with one unpaired electron and 61% of the atoms' spin on two Ge and one Ag, it has 4 Ge at 2.41 to 2.45 Å, where Si had 4 Ge at 2.40 Å. At a charge of −1, it has 4 Ge at 2.42 to 2.48 Å, where Si had 4 Ge at 2.40 Å. At a charge of 0, with one unpaired electron and 58% of the atoms' spin on one Ag and three Ge, it has 4 Ge at 2.44 to 2.53 Å, where Si had 4 Ge at 2.40 Å. At a charge of +1, it has 4 Ge at 2.47 to 2.58 Å, where Si had 4 Ge at 2.40 Å.", "These energies put the crystal 14 meV per atom above its competing phases of other formulas, which is within the functional's error, so it is taken as level with them, which narrows the chemical potentials' range or fixes them.", "At a charge of −1 the defect can capture a hole from the valence-band top, which frees 0.66 eV. The atoms then move, by 1.9 amu^½ Å in mass-weighted distance, and give 0.10 eV to phonons, so the emission peaks at 0.56 eV. By the forces that set off that motion, the phonons' mean energy is 30 meV, and so the Huang–Rhys factor is 3.4. That makes the band 0.13 eV wide at half its height in the cold, and 0.18 eV at 300 K. The two states' parabolas cross 0.76 eV up, which is the classical barrier to capture without light. Any error in HSE06's gap passes into these energies. Stiff modes rule the phonons' mean energy, so the Huang–Rhys factor is a lower bound. This isn't the light of a transition within Ag's own d or f shells, which wasn't calculated. In our tests of an earlier version of this method in GaN, emission peaks were 0.15 to 0.9 eV too low, or 4 to 26% of its gap.", "Where Ag has a partly filled d or f shell, its levels are less sure, since r²SCAN misplaces such a shell. That near the conduction-band bottom, and at so high a charge, (−1/−2) may not lie in the gap at all, given the error of the correction for the cell's size.", "These further numbers aren't settled. At a charge of 0 the search for a trapped hole found one that is bound by 0.63 eV, but only 21% of it lies on its leading atom. The distortion that traps the hole costs 0.13 eV, so that its light would peak at 0.34 eV.", "These numbers aren't settled, and are only for information. With the Fermi level at the valence-band top, the formation energy came out at 2.03 eV at a charge of +1. Counted from the valence-band top, the runs put the level (+1/0) at 0.29 eV.", "The energy at a charge of +1 and the levels beside it aren't settled, since they turn on whether one of its orbitals shifts with a band edge from r²SCAN to HSE06. At a charge of −3, where it isn't stable, the last carriers may be the band's own, which only so small a cell holds near the defect. The level (−1/−2) lies inside r²SCAN's own conduction band, and would leave the gap if it moved with that edge to HSE06's.", "The chemical potentials rest on energies at 0 K in r²SCAN, by our DFT code, of the elements, the host and any competing phases, each relaxed within its symmetry and searched for lower magnetic states in small cells. Those phases were picked from lists of known and predicted crystals by earlier calculations and learned potentials' estimates, so one may have been missed. Unmeasured cells that seem to be only the host with a little of the guest weren't counted."], "on HSE06": ["Our DFT code then relaxed the perfect cell and seven of the defect's structures in HSE06, on the same lattice. The perfect cell's atoms hardly moved. The valence-band top is the perfect cell's highest level, moved by HSE06's step from its k-point to the true top, and the gap of 1.1 eV is HSE06's by our DFT code.", "At each structure's end our DFT code searched for a lower electronic state, with the net spin free. The atoms were held in that search, so it can miss a state that is lower only once they have moved. For the states that count it found none more than 0.03 eV lower.", "With r²SCAN, VASP also relaxed the states that are stable or nearly so in a larger supercell, of 128 atoms whose images lie 15.7 Å apart, and corrected them likewise. That changed their energies by +0.24 eV at +1, +0.23 eV at 0, +0.25 eV at −1 and +0.06 eV at −2. In that cell they and the perfect crystal were last relaxed with four k-points in place of one, which by itself changed their energies by up to 0.07 eV. HSE06 wasn't run in that cell, and its energies at those charges are given the same changes. A still larger cell might move a level by up to as much again, either way. Any other charge takes the change of the nearest one that was repeated.", "As the Fermi level rises through the gap, the defect's charge goes from +1 to 0, then −1, then −2. (+1/0) lies 0.24 eV above the valence-band top and 0.85 eV below the conduction-band bottom. (0/−1) lies 0.61 eV above the valence-band top and 0.48 eV below the conduction-band bottom. (−1/−2) lies 0.95 eV above the valence-band top and 0.14 eV below the conduction-band bottom.", "Counting from the valence-band top, the study from r²SCAN's energies, in the same gap, has (+1/0) at 0.29 eV; (0/−1) at 0.66 eV; (−1/−2) at 1.02 eV. Not all of that study's levels are settled.", "At a charge of −2, with one unpaired electron and 54% of the atoms' spin on two Ge and one Ag, it has 4 Ge at 2.41 to 2.45 Å, where Si had 4 Ge at 2.40 Å. At a charge of −1, it has 4 Ge at 2.42 to 2.49 Å, where Si had 4 Ge at 2.40 Å. At a charge of 0, with one unpaired electron and 54% of the atoms' spin on one Ag and three Ge, it has 4 Ge at 2.45 to 2.55 Å, where Si had 4 Ge at 2.40 Å. At a charge of +1, it has 4 Ge at 2.48 to 2.62 Å, where Si had 4 Ge at 2.40 Å.", "The defect's own relaxation in HSE06 gained 0.02 eV at +1, 0.01 eV at 0, 0.01 eV at −1, 0.00 eV at −2 and 0.03 eV at −3.", "At a charge of −1 the defect can capture a hole from the valence-band top, which frees 0.61 eV. The atoms then move, by 2.0 amu^½ Å in mass-weighted distance, and give 0.13 eV to phonons, so the emission peaks at 0.48 eV. By the forces that set off that motion, the phonons' mean energy is 31 meV, and so the Huang–Rhys factor is 4.1. That makes the band 0.15 eV wide at half its height in the cold, and 0.20 eV at 300 K. The two states' parabolas cross 0.46 eV up, which is the classical barrier to capture without light. Any error in HSE06's gap passes into these energies. Stiff modes rule the phonons' mean energy, so the Huang–Rhys factor is a lower bound. This isn't the light of a transition within Ag's own d or f shells, which wasn't calculated. This hybrid's light, as it's calculated here, wasn't checked against measurement.", "Where Ag has a partly filled d or f shell, its levels are less sure, since its starting structures and spins come from semilocal functionals, and a hybrid too can misplace such a shell. That near the conduction-band bottom, and at so high a charge, (−1/−2) may not lie in the gap at all, given the error of the correction for the cell's size."], "on DD-RSH-CAM": ["Our DFT code then relaxed the perfect cell and seven of the defect's structures in DD-RSH-CAM, on the same lattice. The perfect cell's atoms hardly moved. The valence-band top is the perfect cell's highest level, moved by DD-RSH-CAM's step from its k-point to the true top, and the gap of 1.0 eV is DD-RSH-CAM's by our DFT code. DD-RSH-CAM's share of exact exchange falls from 100% at short range to 8% at long range, which is the inverse of the crystal's electronic permittivity, and is half way between at 0.4 Å.", "At each structure's end our DFT code searched for a lower electronic state, with the net spin free. The atoms were held in that search, so it can miss a state that is lower only once they have moved. For the states that count it found none more than 0.03 eV lower.", "With r²SCAN, VASP also relaxed the states that are stable or nearly so in a larger supercell, of 128 atoms whose images lie 15.7 Å apart, and corrected them likewise. That changed their energies by +0.24 eV at +1, +0.23 eV at 0, +0.25 eV at −1 and +0.06 eV at −2. In that cell they and the perfect crystal were last relaxed with four k-points in place of one, which by itself changed their energies by up to 0.07 eV. DD-RSH-CAM wasn't run in that cell, and its energies at those charges are given the same changes. A still larger cell might move a level by up to as much again, either way. Any other charge takes the change of the nearest one that was repeated.", "As the Fermi level rises through the gap, the defect's charge goes from +1 to 0, then −1, then −2. (+1/0) lies 0.27 eV above the valence-band top and 0.74 eV below the conduction-band bottom. (0/−1) lies 0.63 eV above the valence-band top and 0.38 eV below the conduction-band bottom. (−1/−2) lies 0.97 eV above the valence-band top and 0.04 eV below the conduction-band bottom.", "Counting from the valence-band top, the study from r²SCAN's energies, in HSE06's gap of 1.1 eV, has (+1/0) at 0.29 eV; (0/−1) at 0.66 eV; (−1/−2) at 1.02 eV. That puts (+1/0) 0.80 eV, (0/−1) 0.43 eV and (−1/−2) 0.07 eV below HSE06's conduction-band bottom. Not all of that study's levels are settled.", "At a charge of −2, with one unpaired electron and 52% of the atoms' spin on two Ge and one Ag, it has 4 Ge at 2.41 to 2.45 Å, where Si had 4 Ge at 2.40 Å. At a charge of −1, it has 4 Ge at 2.42 to 2.49 Å, where Si had 4 Ge at 2.40 Å. At a charge of 0, with one unpaired electron and 52% of the atoms' spin on one Ag and three Ge, it has 4 Ge at 2.45 to 2.55 Å, where Si had 4 Ge at 2.40 Å. At a charge of +1, it has 4 Ge at 2.48 to 2.62 Å, where Si had 4 Ge at 2.40 Å.", "The defect's own relaxation in DD-RSH-CAM gained 0.02 eV at +1, 0.01 eV at 0, 0.01 eV at −1, 0.00 eV at −2 and 0.01 eV at −3.", "At a charge of −1 the defect can capture a hole from the valence-band top, which frees 0.63 eV. The atoms then move, by 2.0 amu^½ Å in mass-weighted distance, and give 0.12 eV to phonons, so the emission peaks at 0.50 eV. By the forces that set off that motion, the phonons' mean energy is 31 meV, and so the Huang–Rhys factor is 4.0. That makes the band 0.14 eV wide at half its height in the cold, and 0.20 eV at 300 K. The two states' parabolas cross 0.52 eV up, which is the classical barrier to capture without light. Any error in DD-RSH-CAM's gap passes into these energies. Stiff modes rule the phonons' mean energy, so the Huang–Rhys factor is a lower bound. This isn't the light of a transition within Ag's own d or f shells, which wasn't calculated. This hybrid's light, as it's calculated here, wasn't checked against measurement.", "Where Ag has a partly filled d or f shell, its levels are less sure, since its starting structures and spins come from semilocal functionals, and a hybrid too can misplace such a shell. That near the conduction-band bottom, and at so high a charge, (−1/−2) may not lie in the gap at all, given the error of the correction for the cell's size."]}, "run_times": ["HSE06 single point, with a search for lower states, in our DFT code (54 atoms): 12 s on one H200.", "HSE06 relaxation, with a search for lower states, in our DFT code, 7 runs (54 atoms): 13 to 35 s each on one H200.", "HSE06 band edges of the host in our DFT code (2 atoms): 5 s on 16 vCPUs (AMD EPYC).", "HSE06 relaxation, with a search for lower states, in our DFT code (54 atoms): 21 s on one H100.", "DD-RSH-CAM single point, with a search for lower states, in our DFT code, 2 runs (54 atoms): 16 to 23 s each on one H200.", "DD-RSH-CAM relaxation, with a search for lower states, in our DFT code, 4 runs (54 atoms): 13 to 45 s each on one H100.", "DD-RSH-CAM band edges of the host in our DFT code (2 atoms): 7 s on 16 vCPUs (AMD EPYC).", "DD-RSH-CAM relaxation, with a search for lower states, in our DFT code, 4 runs (54 atoms): 25 to 61 s each on one H200.", "HSE06 single point, with a search for lower states, in our DFT code (54 atoms): 18 s on one H100.", "HSE06 single point of a reference in our DFT code, 2 runs (1 to 2 atoms): 7 to 9 s each on 8 vCPUs (AMD EPYC).", "r²SCAN single point, with a search for lower states, in our DFT code, 5 runs (54 atoms): 32 to 100 s each on 8 vCPUs (AMD EPYC).", "r²SCAN single point of a reference in our DFT code, 2 runs (1 to 2 atoms): 2 to 5 s each on 8 vCPUs (AMD EPYC)."]}